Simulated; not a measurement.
{"formula": "CsSm2Ag3Te5", "space_group": "Cmcm", "property": "band gap", "method": {"name": "HSE06, without phonons or spin–orbit coupling, but for the values that name the coupling", "program": "our DFT code", "known_error": "In our tests on 80 compounds of Cu or Ag, HSE06 missed the measured gap by 0.35 eV on average, and was usually too narrow."}, "notes": ["Real 4f levels can lie within the gap, and absorb light below it.", "Coordinates of k are in the reciprocal axes of the conventional cell.", "The remaining notes are on the crystal's structure and ground state.", "Sm is calculated as trivalent, with its 4f electrons held in the core, so their moment and levels are left out. Its PAW file is pslibrary's, regenerated with an added f projector that was set by agreement with VASP.", "Sm's empty 4f level may really lie below the conduction band, and narrow the gap.", "The ground state's values with spin–orbit coupling are our DFT code's without it, plus the changes that VASP finds in r²SCAN, since our DFT code can't add it with our PAW files that hold 4f electrons in the core."], "caution": "The crystal's structure or ground state is in some doubt; see the notes after the results.", "structure": {"cell": {"a": 4.576, "b": 16.157, "c": 18.693}, "sites": [["Cs", "4c", 0, 0.058, 0.25], ["Ag", "4c", 0, 0.3405, 0.25], ["Ag", "8f", 0, 0.4153, 0.5295], ["Sm", "8f", 0, 0.1912, 0.5937], ["Te", "4c", 0, 0.7442, 0.25], ["Te", "8f", 0, 0.1736, 0.0727], ["Te", "8f", 0, 0.4395, 0.1204]], "relaxed_in": "r²SCAN+rVV10", "starting_structure": "a measured one from the Crystallography Open Database"}, "values": {"band_gap_eV": 1.56, "gap_type": "indirect", "valence_top_at": "Γ", "conduction_bottom_at": "zone-boundary point k = (0, 1, 0)", "least_direct_gap_eV": 1.72, "least_direct_gap_at": "Γ", "band_gap_with_spin_orbit_eV": 1.37, "least_direct_gap_with_spin_orbit_eV": 1.53}, "ground_state": {"method": "r²SCAN+rVV10", "program": "our DFT code", "energy_above_hull_meV_per_atom": 0, "band_gap_eV": 1.2, "band_gap_with_spin_orbit_eV": 1.01, "magnetic_order_without_4f_moments": "none"}, "notes_on_the_results": {"notes": ["The gap with spin–orbit coupling is HSE06's, less the 0.19 eV that the coupling takes from the gap in VASP's r²SCAN on this structure. That is only an estimate, and may be too wide, since VASP's band edges weren't searched for. The least direct gap with it is estimated in the same way. The coupling can't be added in our DFT code, since our PAW files with 4f electrons in the core are only scalar-relativistic.", "The remaining notes are on the crystal's structure and ground state.", "The ground state's band edges weren't searched for again with spin–orbit coupling, so its gap with that may be too wide."]}, "run_times": {"this_property": ["Our DFT code, HSE06 single point with band energies (22 atoms, 20 k-points, bands at 4 k-points): 5.9 min on 32 vCPUs (AMD EPYC)."]}}